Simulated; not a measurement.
{"formula": "RbErO2", "space_group": "R-3m", "property": "Seebeck coefficient against doping and temperature", "of": {"carriers": "holes"}, "method": {"name": "Boltzmann equation at a constant relaxation time, on HSE06's bands without spin–orbit coupling, as our own script fitted them to its levels and r²SCAN's", "program": "Our DFT code and BoltzTraP2 26.3.1", "known_error": "In our only tests with gaps over 1 eV in r²SCAN, on three oxides and TiCoSb, whose gaps reach 2.2 eV, it fell short of all 14 measured coefficients, typically by a third. Those tests were with spin–orbit coupling."}, "notes": ["BoltzTraP2 interpolated the bands from 367 k-points that symmetry leaves distinct, and misses further points near the edges by about 1 meV.", "Each mass is that of one parabolic band with as many holes and the same conductivity or Seebeck coefficient.", "The values without an axis are for grains of all orientations side by side.", "While one sign of carrier conducts, the coefficient depends on how the relaxation time changes with energy, and not on its length. The second set of values has scattering in proportion to the density of states, which in doped crystals missed measurements by more, nearly always falling short, and sometimes had the wrong sign.", "Doping only moves the Fermi level in the static crystal's bands, which is crude at 10²¹ per cm³. Phonon drag and polarons are left out, and whether the crystal can be so doped or so heated isn't calculated.", "The remaining notes are on the crystal's structure and ground state.", "Er is calculated as trivalent, with its 4f electrons held in the core, so their moment and levels are left out. Its PAW file is pslibrary's, regenerated with an added f projector that was set by agreement with VASP.", "The gap in r²SCAN is usually too narrow, but the 4f levels that are left out, above all Pr's and Tb's, can really lie inside a wide gap, and make the real one narrower still."], "caution": "Some of these results are doubtful; see the notes after them.", "values": {"net_doping_per_cm3": [1e+18, 1e+19, 1e+20, 1e+21], "seebeck_coefficient_microvolt_per_K": {"300 K": [757, 558, 362, 176], "600 K": [840, 642, 444, 249], "900 K": [885, 687, 489, 292]}, "seebeck_coefficient_with_scattering_by_density_of_states_microvolt_per_K": {"300 K": [659, 462, 270, 113], "600 K": [781, 582, 385, 198], "900 K": [845, 647, 449, 256]}, "seebeck_coefficient_by_axis_microvolt_per_K": {"a": {"300 K": [753, 555, 359, 174], "600 K": [839, 641, 443, 248], "900 K": [886, 688, 490, 294]}, "c": {"300 K": [771, 573, 375, 184], "600 K": [845, 647, 449, 252], "900 K": [881, 683, 485, 287]}}, "conductivity_over_relaxation_time_1e18_per_ohm_m_s": {"300 K": [0.014, 0.14, 1.4, 13], "600 K": [0.011, 0.11, 1.0, 10], "900 K": [0.0085, 0.085, 0.85, 8.2]}, "conductivity_over_relaxation_time_by_axis_1e18_per_ohm_m_s": {"a": {"300 K": [0.017, 0.17, 1.7, 16], "600 K": [0.012, 0.12, 1.2, 12], "900 K": [0.01, 0.1, 0.99, 9.6]}, "c": {"300 K": [0.0089, 0.089, 0.89, 8.6], "600 K": [0.007, 0.07, 0.69, 6.7], "900 K": [0.0056, 0.056, 0.56, 5.5]}}, "fermi_level_below_the_valence_band_top_eV": {"300 K": [-0.15, -0.09, -0.03, 0.04], "600 K": [-0.38, -0.26, -0.14, -0.02], "900 K": [-0.63, -0.45, -0.27, -0.09]}, "conductivity_mass_in_electron_masses": {"300 K": [1.9, 1.9, 2.0, 2.1], "600 K": [2.7, 2.7, 2.7, 2.8], "900 K": [3.3, 3.3, 3.3, 3.4]}, "seebeck_mass_in_electron_masses": {"300 K": [7.7, 7.7, 7.7, 7.8], "600 K": [7.3, 7.3, 7.3, 7.3], "900 K": [6.9, 6.9, 6.9, 6.9]}, "highest_power_factor_over_relaxation_time_1e10_W_per_m_K2_s": {"300 K": 41, "600 K": 62, "900 K": 70}, "doping_at_that_power_factor_per_cm3": {"300 K": 1e+21, "600 K": 1e+21, "900 K": 1e+21}, "seebeck_coefficient_at_that_power_factor_microvolt_per_K": {"300 K": 176, "600 K": 249, "900 K": 292}, "gap_of_these_bands_eV": 5.13}, "structure": {"cell": {"a": 3.435, "c": 19.481}, "sites": [["Rb", "3a", 0, 0, 0], ["Er", "3b", 0, 0, 0.5], ["O", "6c", 0, 0, 0.2247]], "relaxed_in": "r²SCAN", "starting_structure": "a measured one from the Crystallography Open Database"}, "ground_state": {"method": "r²SCAN", "program": "our DFT code", "energy_above_hull_meV_per_atom": 0, "magnetic_order_without_4f_moments": "none"}, "notes_on_the_results": {"notes": ["The bands are r²SCAN's, corrected by a fit to HSE06's own levels at 62 k-points. Near the edges the fit misses a point that is left out of it by about 1 meV, on average.", "The bands have a gap of 5.13 eV, against a gap of 4.14 eV in r²SCAN. The 4f electrons of Er are held in the core. That leaves out their moments, which would scatter the carriers, and their levels, which may lie in the gap and trap them.", "Within 0.3 eV of their top, the valence bands have maxima at Γ (one valley, shared by 2 bands), at a point near k = (0.27, 0, 0.99) (6 valleys, 0.02 eV lower) and at Γ (one valley, 0.13 eV lower). Here k is in the reciprocal axes of the conventional cell. Valleys with a barrier of under 15 meV between them count as one.", "These bands leave out spin–orbit coupling, which our DFT code can't give with the PAW files that we made to hold 4f in the core. It would change the coefficient wherever it splits or moves a band's edge, and may well split the holes', which several bands share. In VASP's r²SCAN, the bands have a gap of 4.10 eV with it, and a gap of 4.15 eV without.", "The highest power factor is sought among the dopings of 10¹⁷ to 10²¹ per cm³ that give the coefficient the carriers' own sign, and leave the Fermi level within 0.5 eV of the gap. At 300, 600 and 900 K it is still rising at one of those limits."]}, "run_times": {"this_property": ["Our DFT code, r²SCAN single point with band energies, 5 runs (4 atoms, 196 k-points): from 5 s (bands at 14 k-points) to 17 s (bands at 209 k-points) on 4 vCPUs (Intel Xeon), summing to 49 s.", "Gaussian-process model of a hybrid's correction to the bands, 3 runs: 1 to 2 s each on 4 vCPUs (AMD EPYC), summing to 5 s.", "Our DFT code, HSE06 single point with band energies, 2 runs (4 atoms, 100 k-points, light settings): 49 s (bands at 20 k-points) and 73 s (bands at 28 k-points) on 16 vCPUs (Intel Xeon).", "BoltzTraP2, band interpolation and Boltzmann transport (4 atoms, 4 bands, 367 irreducible k-points): 6 s on 4 vCPUs (AMD EPYC).", "BoltzTraP2, band interpolation and search for valleys (4 atoms, 4 bands, 367 irreducible k-points): 5 s on 4 vCPUs (AMD EPYC).", "Together these used 37 vCPU-minutes."]}}